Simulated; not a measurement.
{"material": "amorphous Si₆₁B₃₉ oxynitride with 32% N", "nominal_atomic_percent": {"B": 15.26, "N": 19.48, "O": 41.4, "Si": 23.87}, "how_its_cells_were_made": "The learned potential PET-MAD-S 1.6 cooled 6 melts of about 98 atoms (starting temperature 3800 to 4500 K) at 110 to 120 K/ps, with its pressure corrected to DFT's, to 45% of their starting temperature, and then to 300 K in a few ps. VASP, in r²SCAN+rVV10 without spin, then relaxed each glass's atoms and volume at 0 K. Springs kept the hot anions from pairing. So fast a quench leaves more disorder than a real glass has, and the composition may really crystallise or unmix.", "caution": "Some of these results are doubtful; see the notes after them.", "cells": 6, "density": {"method": "The volume that VASP's r²SCAN+rVV10 gave after the learned potential's quench.", "known_error": "It was 4% from the measured density (root mean square) in 45 oxide glasses and dense films.", "g_per_cm3": 2.3}, "thermal_conductivity": {"method": "Calculated by the harmonic theory of Allen and Feldman, in r²SCAN+rVV10 without spin, by our plane-wave PAW DFT code. That relaxed each cell's atoms again at its volume, to 0.003 eV/Å, and found its force constants by perturbation theory, at 500 eV and Γ. They were interpolated to 4×4×4 wavevectors, with the long-ranged forces of the Born charges. A mode's diffusivity sums its couplings to the others by the heat flux, and we gave that sum's delta function a Gaussian's standard deviation of 1.8 to 1.9 meV, which is four spacings of the lower half of the modes. The modes have Bose–Einstein statistics, and the structure is frozen at every temperature. Anharmonicity, the long free paths of sound waves, any electrons' heat and a film's interfaces are left out.", "known_error": "It usually reads low, and it failed its check on films. For about 55 bulk oxide glasses at room temperature, it gave a median 0.8 of the measured value, and 0.65 to 1.1 for eight in ten. About a quarter of those were measured as diffusivities, which we multiplied by our own heat capacities. For 19 oxide and nitride films the median was 0.8 too, but that range was 0.5 to 1.6, and it predicted the changes between one laboratory's films no better than assuming none. In–Zn and In–Ga–Zn oxides read 0.45 to 0.75, and no oxide of Hf or Zr could be checked. Other temperatures are nearly unchecked, and the cold values can be much lower still, as Si₃N₄'s was at 100 K.", "numerical_tests": "In tests on three to fourteen oxide cells each, other k-points, a higher cutoff or HSE06 moved the value at 300 K by under 2%. Twice the atoms moved Al₂O₃'s by 2%, and SiO₂'s by −1 ± 8%. VASP's force constants, with our own sum, agreed within 3% in two cells.", "at_300_k_w_per_m_k": 0.892, "its_standard_error_over_the_cells": 0.02, "by_cell_at_300_k_w_per_m_k": {"1": 0.869, "2": 0.867, "3": 0.966, "4": 0.909, "5": 0.879, "6": 0.862}, "thermal_diffusivity_at_300_k_mm2_per_s": 0.507, "by_temperature_w_per_m_k": {"100 K": 0.391, "150 K": 0.573, "200 K": 0.709, "250 K": 0.812, "300 K": 0.892, "400 K": 1.0, "500 K": 1.08, "600 K": 1.13}}, "minimum_thermal_conductivity": {"method": "Cahill and Pohl's formula, for comparison, with the speeds of sound from Voigt's averages of VASP's r²SCAN+rVV10 elastic constants. For those a learned potential proposed how the ions follow a strain.", "known_error": "For about 75 oxides and nitrides, the value at 300 K was a median 1.0 times the measured one, and 0.7 to 1.6 for eight in ten. Such cells' Young's moduli average about a fifth under the measured ones, so the speeds are probably a tenth low.", "longitudinal_and_transverse_speeds_km_per_s": [6.87, 3.93], "at_300_k_w_per_m_k": 1.2, "at_high_temperature_w_per_m_k": 1.5}, "thermodynamics": {"method": "Our harmonic sums over the same r²SCAN+rVV10 modes of our DFT code, at constant volume.", "known_error": "They weren't checked against measurements. They leave out anharmonicity, expansion, the glass transition and the configurational entropy.", "heat_capacity_j_per_g_k": {"100 K": 0.243, "150 K": 0.398, "200 K": 0.537, "250 K": 0.659, "300 K": 0.765, "400 K": 0.931, "500 K": 1.05, "600 K": 1.13}, "vibrational_entropy_at_300_k_j_per_k_and_mole_of_atoms": 11.9, "zero_point_energy_mev_per_atom": 117.0}, "vibrations": {"method": "Our sums over the same harmonic r²SCAN+rVV10 modes and Allen–Feldman diffusivities of our DFT code, with the cells pooled. A participation ratio is 1 where all atoms share a mode's energy equally.", "known_error": "They weren't checked against measurements. In four cells of various glasses, VASP's wavenumbers agreed within about 5 cm⁻¹ (root mean square). So small a cell describes the lowest band poorly, and overstates a localised mode's participation ratio.", "columns": ["per cent of the modes", "their mean diffusivity in mm²/s", "per cent of the conductivity at 300 K", "their mean participation ratio at Γ", "per cent of the infrared intensity at Γ, by the Born charges of every cell"], "by_wavenumber_per_cm": {"0 to 100": [4.1, 0.942, 13.8, 0.37, 0.0], "100 to 200": [9.8, 0.7, 23.9, 0.44, 0.2], "200 to 300": [10.4, 0.619, 20.7, 0.45, 0.6], "300 to 400": [11.1, 0.517, 16.6, 0.46, 2.2], "400 to 500": [10.3, 0.384, 10.1, 0.44, 5.1], "500 to 600": [6.8, 0.311, 4.5, 0.4, 3.7], "600 to 700": [7.8, 0.293, 3.9, 0.3, 3.7], "700 to 800": [6.9, 0.305, 2.9, 0.33, 4.1], "800 to 900": [6.4, 0.188, 1.3, 0.25, 9.3], "900 to 1000": [5.5, 0.149, 0.7, 0.17, 13.1], "1000 to 1100": [6.2, 0.177, 0.7, 0.18, 17.4], "1100 to 1200": [5.3, 0.197, 0.5, 0.15, 12.2], "1200 to 1300": [3.6, 0.215, 0.3, 0.13, 9.6], "1300 to 1400": [2.8, 0.214, 0.1, 0.1, 9.6], "1400 to 1500": [1.9, 0.198, 0.1, 0.07, 4.9], "1500 to 1600": [0.5, 0.093, 0.0, 0.04, 1.1], "1800 to 1900": [0.3, 0.043, 0.0, 0.02, 1.2], "1900 to 2000": [0.2, 0.047, 0.0, 0.02, 1.1], "2000 to 2100": [0.1, 0.049, 0.0, 0.02, 0.7]}}, "dielectric_response": {"method": "Perturbation theory in r²SCAN+rVV10 by our DFT code, on a shifted 2×2×2 mesh, with the ions' part from the harmonic modes at Γ. One soft mode can dominate that part in a cell, so these are medians over every cell.", "known_error": "These weren't themselves checked against measurements. In 356 oxide cells both constants were a median 2% above those of a method in VASP, whose static constant erred by about 25% against measured oxides. That one was 1.6 to 1.8 times too high for five of nine films with much La or Zr, and only 0.4 to 0.6 of the four highest measured constants, those of Nb₂O₅, SrTa₂O₆, LaLuO₃ and a bismuth borate.", "electronic_dielectric_constant": 2.59, "static_dielectric_constant": 4.61, "mean_born_charges_e": {"B": 2.09, "N": -1.96, "O": -1.71, "Si": 3.24}}, "notes_on_the_results": {"caution": ["In these cells, as last relaxed in r²SCAN+rVV10 by our DFT code, boron has only two neighbours within 2 Å at 10 of 90 sites. The learned potential's fast quench often leaves such atoms, which a real glass needn't have. In r²SCAN+rVV10, cells with them typically have a harmonic mode at 1,800 to 2,100 cm⁻¹, which cells without them lack."]}, "run_times": ["r²SCAN+rVV10 relaxation, perturbation theory with a field and Allen–Feldman sums in our DFT code, 6 runs (97 to 100 atoms): 334 to 393 s each on 16 vCPUs (AMD EPYC)."]}